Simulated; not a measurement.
{"formula": "Hg4SeS3", "space_group": "Pmn2_1", "property": "Seebeck coefficient against doping and temperature", "of": {"carriers": "electrons"}, "method": {"name": "Boltzmann equation at a constant relaxation time, on r²SCAN's bands with spin–orbit coupling and without rVV10", "program": "The DFT code and BoltzTraP2 26.3.1", "known_error": "In our tests on six undoped semimetals at 300 K, it had the wrong sign in four, and missed the measured coefficients by 9 to 177 μV/K. In later tests with the DFT code on ScAs and WSi₂, whose bands overlap by over 1 eV, it had the right signs, and missed their small coefficients by up to 7 μV/K. In our tests on 18 doped crystals with gaps under 1 eV in r²SCAN, it missed 76 measured coefficients by 24 μV/K in the median, and nine in ten by under 100. Our checks add no k-points between the lines that a note describes, so a value can occasionally be off by several times what they show, above all where many bands cross near an edge, as in a supercell."}, "notes": ["Each mass is that of one parabolic band with as many electrons and the same conductivity or Seebeck coefficient. Those are of the electrons alone, and count the undoped crystal's own among them.", "The values without an axis are for grains of all orientations side by side.", "While one sign of carrier conducts, the coefficient depends on how the relaxation time changes with energy, and not on its length. The second set of values has scattering in proportion to the density of states, which in doped crystals missed measurements by more, nearly always falling short, and sometimes had the wrong sign. Among undoped semimetals it had the measured sign in CoSi, NbP, NbAs, TaAs and ScAs, but on r²SCAN's bands not in Fe₂VAl.", "Doping only moves the Fermi level in the static crystal's bands, which is crude at 10²¹ per cm³. Phonon drag and polarons are left out, and whether the crystal can be so doped or so heated isn't calculated."], "caution": "Some of these results are doubtful; see the notes after them.", "structure": {"cell": {"a": 8.417, "b": 7.297, "c": 6.884}, "sites": [["Hg", "2a", 0, 0.1611, 0], ["Hg", "2a", 0, 0.8212, 0.4847], ["Hg", "4b", 0.2442, 0.6625, 0.9818], ["Se", "2a", 0, 0.1648, 0.6124], ["S", "2a", 0, 0.8288, 0.1124], ["S", "4b", 0.2486, 0.3342, 0.1105]], "relaxed_in": "r²SCAN+rVV10", "starting_structure": "a calculated one from the Alexandria database"}, "values": {"net_doping_per_cm3": [1e+18, 1e+19, 1e+20, 1e+21], "seebeck_coefficient_microvolt_per_K": {"300 K": [null, -45, null, null], "600 K": [-63, -76, null, null], "900 K": [-60, -74, null, null]}, "seebeck_coefficient_with_scattering_by_density_of_states_microvolt_per_K": {"300 K": [null, -5, null, null], "600 K": [null, null, null, null], "900 K": [null, null, null, null]}, "seebeck_coefficient_by_axis_microvolt_per_K": {"a": {"300 K": [null, -43, null, null], "600 K": [null, null, null, null], "900 K": [-56, -70, null, null]}, "b": {"300 K": [null, -44, null, null], "600 K": [-60, -73, null, null], "900 K": [-57, -71, null, null]}, "c": {"300 K": [null, -50, null, null], "600 K": [-72, -83, null, null], "900 K": [-68, -82, null, null]}}, "conductivity_over_relaxation_time_1e18_per_ohm_m_s": {"300 K": [null, 2.8, null, null], "600 K": [2.0, 3.0, null, null], "900 K": [3.5, 4.0, null, null]}, "conductivity_over_relaxation_time_by_axis_1e18_per_ohm_m_s": {"a": {"300 K": [null, 2.9, null, null], "600 K": [2.2, 3.1, null, null], "900 K": [3.6, 4.1, null, null]}, "b": {"300 K": [0.99, 2.8, null, null], "600 K": [2.1, 3.0, null, null], "900 K": [3.5, 4.1, null, null]}, "c": {"300 K": [0.77, 2.6, null, null], "600 K": [1.9, 2.8, null, null], "900 K": [3.4, 3.9, null, null]}}, "undoped_seebeck_coefficient_microvolt_per_K": {"300 K": null, "600 K": -59, "900 K": -58}, "undoped_seebeck_coefficient_with_scattering_by_density_of_states_microvolt_per_K": {"300 K": null, "600 K": null, "900 K": null}, "undoped_seebeck_coefficient_by_axis_microvolt_per_K": {"a": {"300 K": null, "600 K": null, "900 K": -54}, "b": {"300 K": null, "600 K": -56, "900 K": -55}, "c": {"300 K": null, "600 K": -68, "900 K": -66}}, "undoped_conductivity_over_relaxation_time_1e18_per_ohm_m_s": {"300 K": null, "600 K": 2.0, "900 K": 3.5}, "undoped_conductivity_over_relaxation_time_by_axis_1e18_per_ohm_m_s": {"a": {"300 K": null, "600 K": 2.1, "900 K": 3.5}, "b": {"300 K": 0.89, "600 K": 2.0, "900 K": 3.5}, "c": {"300 K": 0.67, "600 K": 1.8, "900 K": 3.3}}, "undoped_carriers_of_each_sign_per_cm3": {"300 K": 1.8e+18, "600 K": 6.1e+18, "900 K": 1.4e+19}, "fermi_level_above_the_conduction_band_bottom_eV": {"300 K": [0.1, 0.23, null, null], "600 K": [0.17, 0.23, null, null], "900 K": [0.23, 0.27, null, null]}, "conductivity_mass_in_electron_masses": {"300 K": [null, 0.1, null, null], "600 K": [0.097, 0.11, null, null], "900 K": [0.13, 0.13, null, null]}, "seebeck_mass_in_electron_masses": {"300 K": [null, 0.071, null, null], "600 K": [0.067, 0.076, null, null], "900 K": [0.085, 0.09, null, null]}, "highest_power_factor_over_relaxation_time_1e10_W_per_m_K2_s": {"300 K": null, "600 K": 2.0, "900 K": 4.2}, "doping_at_that_power_factor_per_cm3": {"300 K": null, "600 K": 3e+19, "900 K": 7e+19}, "seebeck_coefficient_at_that_power_factor_microvolt_per_K": {"300 K": null, "600 K": -58, "900 K": -66}, "overlap_of_these_bands_eV": 0.01}, "ground_state": {"method": "r²SCAN+rVV10", "program": "dft", "energy_above_hull_meV_per_atom": 42, "magnetic_order": "none"}, "notes_on_the_results": {"notes": ["The undoped crystal's own electrons and holes change the coefficient by 10 μV/K or more up to 10¹⁸ per cm³ at 300 K, up to 10¹⁹ at 600 K and up to 10¹⁹ at 900 K, and the second set's often at heavier doping and lower temperature too. Those values hang on the overlap, and on giving electrons and holes the same relaxation time. r²SCAN can close a real gap.", "The bands have next to no gap or overlap, against a gap or overlap of under 0.05 eV without spin–orbit coupling. A narrow gap or an overlap can change much with the method, and these results with it.", "Within 0.3 eV of their bottom, the conduction bands have minima at Γ (one valley).", "The sums count the calculated bands' states within 1.2 eV of the band edges, with BoltzTraP2's limit on the Fermi function's argument (fd._FD_XMAX) set to 60. For the second set, our script finds the mean squared velocity at each energy in bins of 0.005 meV, on up to eight randomly shifted k-meshes.", "BoltzTraP2 interpolated the bands from 570 k-points that symmetry leaves distinct, and misses further points near the edges by about 1 meV. The crystal's lattice planes lie up to 8.4 Å apart, so each k-point near a band edge was put on a line of 12 across the zone, at right angles to those planes. As a check, the sums were repeated with lines of half as many, and with a Fourier series that is smoother from one line to the next, and on a coarser mesh of the interpolated bands, each time with other random shifts. That changes the given tables of Seebeck coefficients and conductivities by 5% or less, with a coefficient's size taken as at least 86 μV/K and at most 500. Any that it changes by over 5%, or doesn't give, is null, as is an axis's coefficient wherever its conductivity is. So is any mass or power factor that rests on one, or itself changes by over 10%, or whose best doping isn't settled.", "If the real crystal has a gap, even HSE06 may leave it too narrow or closed, since the structure was relaxed without one, which can move the bonds that set it.", "The undoped values hang on the overlap, and the coefficient above all on the assumption that electrons and holes have the same relaxation time.", "A Seebeck coefficient is also null where the Fermi level would lie over 0.5 eV beyond the overlap, which wasn't calculated.", "The highest power factor is sought among the dopings of 10¹⁷ to 10²¹ per cm³ that give the coefficient the carriers' own sign, and leave the Fermi level within 0.5 eV of the overlap. At 900 K it is still rising at one of those limits. At 600 and 900 K its coefficient is under 100 μV/K in size, so the carriers' own conduction of heat would leave a poor thermoelectric.", "The remaining notes are on the crystal's structure and ground state.", "The ground state's bands, in r²SCAN+rVV10, touch or overlap only slightly, and that functional can close a real gap."]}, "run_times": {"this_property": ["r²SCAN single point (16 atoms, 24 k-points): 17 s on 4 vCPUs (Intel Xeon 6975P-C).", "r²SCAN single point (16 atoms, 200 k-points): 26 s on 16 vCPUs (AMD EPYC).", "r²SCAN single point with band energies, 3 runs (16 atoms, 120 k-points): from 16 s (bands at 7 k-points) to 59 s (bands at 330 k-points) on 16 vCPUs (AMD EPYC), summing to 1.9 min.", "r²SCAN single point with band energies (16 atoms, 120 k-points, bands at 4 k-points): 56 s on 4 vCPUs (AMD EPYC).", "r²SCAN+SOC single point with band energies, 4 runs (16 atoms, 120 k-points): from 67 s (bands at 26 k-points) to 1.8 min (bands at 67 k-points) on 16 vCPUs (AMD EPYC), summing to 5.6 min.", "r²SCAN+SOC single point with band energies, 3 runs (16 atoms, 120 k-points): from 5.2 min to 6.5 min (both of those: bands at 144 k-points) on 16 vCPUs (Intel Xeon), summing to 18 min.", "BoltzTraP2, band interpolation and Boltzmann transport, 4 runs (16 atoms, 16 bands): from 13 s to 31 s (both of those: 570 irreducible k-points) on 4 vCPUs, summing to 81 s.", "BoltzTraP2, band interpolation and search for valleys (16 atoms, 16 bands, 143 irreducible k-points): 7 s on 4 vCPUs (AMD EPYC).", "Together these used 7.0 vCPU-hours."]}}